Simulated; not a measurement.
{"title": "CF₃I breaking its C–I bond, on bare Si₀.₅Ge₀.₅(100), with buckled dimers (p(2×2))", "sort": "an etchant's dissociation", "process": "chemical etching, by neutral molecules or atoms in a vacuum, with no ions, light or solvent", "equation": "the surface + CF₃I(g) → CF₃ (on 1 Ge) + I (on 1 Si)", "notation": "A star marks an atom that is bound to the rest of the solid, a dot a dangling bond, and (g) one molecule or atom in the gas.", "surface": "bare Si₀.₅Ge₀.₅(100), with buckled dimers (p(2×2)).", "molecules": ["CF₃I, trifluoroiodomethane"], "series": [{"series": "A molecule breaks one of its bonds on a bare surface (the surface: bare Si₀.₅Ge₀.₅(100), with buckled dimers (p(2×2)))", "what_changes": "the etchant", "here": "CF₃I"}, {"series": "A molecule breaks one of its bonds on a bare surface (the etchant: CF₃I)", "what_changes": "the surface and its site", "here": "bare Si₀.₅Ge₀.₅(100), with buckled dimers (p(2×2))"}], "method": {"slab": "The slab was cut from the bulk crystal, with 7 atomic layers and an H-capped back. The lowest 2 layers and their H are held. For this record DFT relaxed all but the 32 held atoms of the slab's 72 (Ge₂₈Si₂₈H₁₆), in a periodic cell of 11.07 by 11.07 Å at 90° (1.22 nm²) that is 27.5 Å high. The cell's sides and the held atoms' places were set beforehand, with our DFT code, another plane-wave PAW code.", "dft": "Plane-wave PAW DFT in VASP 6.6.1, with a cutoff of 500 eV, a 2×2 mesh of k-points shifted from Γ by 0.5 and 0.5 of a step, Gaussian smearing of 0.01 eV and a dipole correction. Each gas is one molecule in a box, at the same cutoff. The PAW datasets are VASP's C_GW_new, F_GW_new, Ge_GW, Ge_d, H_GW, I and Si, whose projectors are applied in real space on slabs. Of an element's two, the one with the d shell as valence is for its atoms in the bonds that the search named, those that leave, those bound to N, O or F before the step, and a gas's. Structures were converged on r²SCAN+rVV10's own forces, to 0.03 eV/Å unless a doubt says otherwise, by our optimiser, in which a learned potential only chooses the next point. Each energy is then a single point from a fresh start, with its total moment held at a whole number. Where a closed shell on a slab had orbitals that polarise easily, or a narrow gap, a start with opposed moments was tried too, and a triplet if that won, if the gap was narrow or, in r²SCAN+rVV10, if one atom had filled and empty levels close together. A molecule with a small gap was tried at other total moments. Other methods began from r²SCAN+rVV10's moments, and on a slab kept an open shell's total. The lowest state is given, and that search can miss a lower one. The values in HSE06-D3(BJ), rev-vdW-DF2 and RPBE are such single points on r²SCAN+rVV10's structures, and not those methods' own minima or saddles. RPBE has no dispersion term, so can put a state that dispersion binds, as it does a large adsorbed molecule, far too high. Short launches in RPBE start each run, seed its spins, and print the charges of r²SCAN+rVV10's orbitals, which they then hold still. Their energies and forces, of which VASP can warn, aren't used. HSE06's exact exchange is on VASP's coarser grid (PRECFOCK = Fast), which by an estimate puts about 1% of such cases off by 0.02 to 0.05 eV, or over 10% of a small value.", "search": "Paths were searched with the potential PET-MAD (PET-MAD-S 1.6, learned from r²SCAN without spin), with D3(BJ) added. From 16 choices of reacting atoms it relaxed 132 poses with the bonds half made, tried to climb from 19 of them to saddles, and drove the bonds from 10 other starts, and found 11 paths, repeats included. The choices were of these sorts: with only I drawn to Ge; with only I drawn to Si; with I drawn to Si and C to Ge; with I drawn to Ge and C to Si; with I drawn to Ge and C to Ge. 5 of the lowest paths were then tried in DFT. The record gives one that runs downhill from the gas if there is one, and otherwise the lowest, preferring those without side reactions. Each saddle has a negative curvature in DFT, and was followed down on both sides. A lower path, or another reaction altogether, may exist. Any barrier between the gas and the path's start wasn't searched for in DFT. Beside those counts, a second search from 40 new starts, with another learned potential, offered DFT two further paths. The path that is given came from it. The lowest product was also sought by a second search, from new starts.", "zero_point_terms": "They are harmonic, from the vibrations of 11 atoms at and around the reacting bonds, with all the others held. DFT's are from central differences of 0.03 Å, which soften the turning of an X–H, so that a free H₂'s or HF's reads up to about 200i cm⁻¹. "}, "known_errors": ["This sort of step hasn't been checked against measurements. Where 17 saddles from the same search were set against experiments, mostly for small molecules on silicon and metals, r²SCAN+rVV10's energy from the gas was off by 0.38 eV on average (70% of their mean size), and too low in 16. These checks, and any counts of repeated searches, are from calculations in our DFT code, another code. The quickest 26 of 28 steps that were searched afresh in both codes had the same sort of outcome, though in one a search found only a part of the path. Their r²SCAN+rVV10 barriers and other energies differed by a mean 0.018 eV (under 2%), and by at most 0.05 eV but for two reaction energies (0.13 and 0.28 eV), whose searches probably found different products. The other 2 weren't compared.", "In a random 44 steps with a whole barrier, a harder search from another seed moved that by a mean 0.04 eV (3%), and lowered no highest saddle by over 0.05 eV, but in two it found only a barrier 0.3 or 0.5 eV (5 or 48%) higher. Of eight with a partial or stray path, it lowered one by 1.05 eV (75% of those barriers' mean). Of 11 with no barrier, it gave a saddle in one. ", "Energies are electronic ones, extrapolated to no smearing, with no zero-point, thermal or entropy terms and no spin–orbit coupling. They hold for this slab and coverage, and the slab's size wasn't varied for this case.", "The usual search tries only some starts, at nearby pairs of sites, so for a dissociation it can miss a much easier route, such as an attack from another side or by a farther atom."], "doubts": ["The alloy is one random arrangement, with each layer half Ge and every dimer Si–Ge, whereas Ge gathers at a real face.", "Some of these results are doubtful; see the notes after them."], "reacting_bonds": {"mechanism_searched": "One C–I bond parts. The halves were drawn towards open atoms of the surface, but are free to end anywhere, or to part further.", "site_and_mechanism": "with I drawn to Si and C to Ge", "bonds_to_break": ["I77–C73"], "pairs_that_the_search_drew_together": ["Si49–I77", "Ge52–C73"]}, "outcome": "One saddle was found on the path.", "values": [{"quantity": "barrier", "definition": "The energy of the saddle less that of the adsorbed complex. The path itself starts 0.13 eV above the latter, and no barrier between those two was calculated.", "eV": {"r²SCAN+rVV10": 0.48, "HSE06-D3(BJ)": 0.52, "rev-vdW-DF2": 0.64, "RPBE": 0.48}, "agreement": "The slab's 3 methods with dispersion span 0.16 eV, or 33% of r²SCAN+rVV10's value.", "zero_point_term_to_add_eV": {"r²SCAN+rVV10": -0.03}}, {"quantity": "saddle's energy from the gas", "definition": "The energy of the saddle less that of the reactants apart. It's negative where the saddle lies below the gas's level.", "eV": {"r²SCAN+rVV10": -0.23, "HSE06-D3(BJ)": -0.22, "rev-vdW-DF2": -0.04, "RPBE": 0.49}, "agreement": "The slab's 3 methods with dispersion agree on the sign, and span 0.19 eV, or 83% of r²SCAN+rVV10's value. RPBE, without dispersion, has the opposite sign to r²SCAN+rVV10.", "zero_point_term_to_add_eV": {"r²SCAN+rVV10": -0.02}}, {"quantity": "reverse barrier", "definition": "The energy of the saddle less that of the path's end.", "eV": {"r²SCAN+rVV10": 2.8, "HSE06-D3(BJ)": 2.9, "rev-vdW-DF2": 2.62, "RPBE": 2.54}, "agreement": "The slab's 3 methods with dispersion span 0.28 eV, or 10% of r²SCAN+rVV10's value.", "zero_point_term_to_add_eV": {"r²SCAN+rVV10": -0.04}}, {"quantity": "adsorption energy", "definition": "The energy of the adsorbed complex less that of the reactants apart. It's negative where the gas binds, before it reacts. Only places near the reacting sites were searched.", "eV": {"r²SCAN+rVV10": -0.71, "HSE06-D3(BJ)": -0.73, "rev-vdW-DF2": -0.68, "RPBE": 0.01}, "agreement": "The slab's 3 methods with dispersion agree on the sign, and span 0.05 eV, or 7% of r²SCAN+rVV10's value.", "zero_point_term_to_add_eV": {"r²SCAN+rVV10": 0.01}}, {"quantity": "reaction energy", "definition": "The energy of the path's end less that of the reactants apart. It's negative where the step releases energy. The product is the minimum in which this path ends, and may not be the lowest.", "eV": {"r²SCAN+rVV10": -3.03, "HSE06-D3(BJ)": -3.11, "rev-vdW-DF2": -2.66, "RPBE": -2.05}, "agreement": "The slab's 3 methods with dispersion agree on the sign, and span 0.45 eV, or 15% of r²SCAN+rVV10's value. RPBE, without dispersion, has the same sign as r²SCAN+rVV10.", "zero_point_term_to_add_eV": {"r²SCAN+rVV10": 0.02}}], "rate_constants": {"about": "log₁₀ of rates in s⁻¹ over one saddle at one site, by harmonic transition-state theory. Each takes its method's energies, and r²SCAN+rVV10's quantum vibrations of the atoms that the zero-point terms cover, with those under 50 cm⁻¹ raised to that. The spread is that of the methods with dispersion. It isn't the whole error, since tunnelling, other paths, anharmonic motion and the other atoms' entropy are left out. None is given where a barrier is too low for the theory, or from a molecule that the method binds by under 3kT. They haven't been checked against measurements, and aren't rates of growth or etching.", "tables": [{"of": "From the gas over the saddle. It's for a free site and an ideal gas at 1 Torr, and holds while adsorbed molecules mostly desorb again. None is given where they would mostly fill the site.", "rates": [{"celsius": 25, "log10_per_second": {"r²SCAN+rVV10": null, "HSE06-D3(BJ)": null, "rev-vdW-DF2": 1.5, "RPBE": -7.4}}, {"celsius": 250, "log10_per_second": {"r²SCAN+rVV10": 3.4, "HSE06-D3(BJ)": 3.3, "rev-vdW-DF2": 1.6, "RPBE": -3.5}, "spread_in_decades": 1.8}, {"celsius": 600, "log10_per_second": {"r²SCAN+rVV10": 2.9, "HSE06-D3(BJ)": 2.8, "rev-vdW-DF2": 1.8, "RPBE": -1.2}, "spread_in_decades": 1.1}]}, {"of": "From the adsorbed complex over the saddle. The molecule can desorb instead, so this doesn't rank gases by how readily they react. ", "rates": [{"celsius": 25, "log10_per_second": {"r²SCAN+rVV10": 4.8, "HSE06-D3(BJ)": 4.2, "rev-vdW-DF2": 2.2, "RPBE": null}, "spread_in_decades": 2.6}, {"celsius": 250, "log10_per_second": {"r²SCAN+rVV10": 8.2, "HSE06-D3(BJ)": 7.9, "rev-vdW-DF2": 6.7, "RPBE": null}, "spread_in_decades": 1.5}, {"celsius": 600, "log10_per_second": {"r²SCAN+rVV10": 10.0, "HSE06-D3(BJ)": 9.8, "rev-vdW-DF2": 9.1, "RPBE": null}, "spread_in_decades": 0.9}]}, {"of": "Backwards from the path's end over the saddle.", "rates": [{"celsius": 25, "log10_per_second": {"r²SCAN+rVV10": -33.7, "HSE06-D3(BJ)": -35.3, "rev-vdW-DF2": -30.7, "RPBE": -29.3}, "spread_in_decades": 4.6}, {"celsius": 250, "log10_per_second": {"r²SCAN+rVV10": -13.4, "HSE06-D3(BJ)": -14.4, "rev-vdW-DF2": -11.7, "RPBE": -10.9}, "spread_in_decades": 2.7}, {"celsius": 600, "log10_per_second": {"r²SCAN+rVV10": -2.6, "HSE06-D3(BJ)": -3.2, "rev-vdW-DF2": -1.6, "RPBE": -1.1}, "spread_in_decades": 1.6}]}]}, "notes": ["Where two minima follow each other on the path, the saddle between them wasn't located. They can differ in conformation or in bonding.", "A separate search over sites and conformers found no product of this equation alone that lies more than 0.05 eV below this path's."], "states": {"about": "All of these are r²SCAN+rVV10's, unless a key names another method. An atom's number is its place in the cell, and a bonded neighbour is any atom within about 1.3 times the sum of the covalent radii, which at a saddle can be a mere contact. Energies count from the surface before the step, with any arriving gas far away. An imaginary wavenumber is from DFT's curvature along a direction that the optimiser's model gave, so its size is roughly a lower limit. An atom's moment is that within its Voronoi cell. A slab's gap and edges are those of the whole thin slab at its k-points, surface states and underside included, so they aren't the material's own. Those points omit Γ, so they can overstate even the slab's gap, and serve only to compare states. Where a molecule has no bound empty level, its LUMO is a state of its box. The dipole is the whole cell's, and is positive where its positive end is on top. Bader's charges are left out where their basins were doubtful, and on a slab with covalent bonds between like atoms, where their signs can mislead. Hirshfeld's are on another scale, and are usually several times smaller. ", "in_order": [{"state": "the surface before the step", "is": "a minimum", "bonded_neighbours_Å": {"Si49": "Si42 2.34, Ge41 2.37, Ge52 2.46", "Ge52": "Si49 2.46, Ge44 2.52, Ge45 2.55"}, "hirshfeld_charges_e": {"Si49": 0.09, "Ge52": -0.04}, "gap_eV": {"r²SCAN+rVV10": 0.57, "HSE06-D3(BJ)": 0.92}, "band_edges_from_the_vacuum_eV": {"r²SCAN+rVV10": {"highest_filled": -5.29, "lowest_empty": -4.72}, "HSE06-D3(BJ)": {"highest_filled": -5.43, "lowest_empty": -4.51}}, "dipole_e_Å": -0.2}, {"state": "the arriving gas", "is": "a molecule of CIF₃", "lengths_Å": {"I77–C73": 2.16}, "bonded_neighbours_Å": {"C73": "F75 1.33, F76 1.33, F74 1.33, I77 2.16", "I77": "C73 2.16"}, "hirshfeld_charges_e": {"C73": 0.25, "I77": 0.01}, "homo_lumo_gap_eV": {"r²SCAN+rVV10": 4.69, "HSE06-D3(BJ)": 5.58}}, {"state": "the adsorbed complex", "is": "a minimum off the path, the lowest that was found with the gas whole, which may lie at another site", "energy_eV": -0.71, "lengths_Å": {"I77–C73": 2.24, "I77–Si51": 2.84, "I77–Ge54": 3.36}, "bonded_neighbours_Å": {"Si51": "Si43 2.34, Ge44 2.41, Ge56 2.51, I77 2.84", "Ge54": "Si43 2.45, Si55 2.45, Ge46 2.51", "C73": "F74 1.33, F75 1.33, F76 1.33, I77 2.24", "I77": "C73 2.24, Si51 2.84"}, "hirshfeld_charges_e": {"Si51": 0.04, "Ge54": -0.09, "C73": 0.24, "I77": 0.18}, "gap_eV": {"r²SCAN+rVV10": 0.65, "HSE06-D3(BJ)": 1.0}, "dipole_e_Å": -0.02, "other_bonds_since_the_reactants": "Si51–I77 formed"}, {"state": "the path's start", "is": "a minimum", "energy_eV": -0.58, "lengths_Å": {"I77–C73": 2.22, "Si49–I77": 2.77, "Ge52–C73": 4.01}}, {"state": "the saddle", "is": "a saddle", "energy_eV": -0.23, "lengths_Å": {"I77–C73": 2.75, "Si49–I77": 2.49, "Ge52–C73": 3.25}, "bonded_neighbours_Å": {"Si49": "Si42 2.35, Ge41 2.40, Ge52 2.50, I77 2.49", "Ge52": "Ge44 2.49, Ge45 2.50, Si49 2.50", "C73": "F76 1.33, F74 1.33, F75 1.33", "I77": "Si49 2.49"}, "hirshfeld_charges_e": {"Si49": 0.04, "Ge52": 0.04, "C73": 0.21, "I77": 0.03}, "moments_muB": {"cell": 0.0, "C73": 0.51, "Ge52": -0.41, "I77": 0.16}, "gap_eV": {"r²SCAN+rVV10": 0.53, "HSE06-D3(BJ)": 0.87}, "dipole_e_Å": -0.34}, {"state": "intermediate 1", "is": "a minimum", "energy_eV": -3.03, "lengths_Å": {"I77–C73": 4.14, "Si49–I77": 2.47, "Ge52–C73": 2.02}, "bonded_neighbours_Å": {"Si49": "Si42 2.37, Ge41 2.41, Ge52 2.45, I77 2.47", "Ge52": "C73 2.02, Ge44 2.45, Ge45 2.46, Si49 2.45", "C73": "F74 1.35, F75 1.35, F76 1.36, Ge52 2.02", "I77": "Si49 2.47"}, "hirshfeld_charges_e": {"Si49": 0.05, "Ge52": 0.07, "C73": 0.18, "I77": -0.03}, "gap_eV": {"r²SCAN+rVV10": 0.69, "HSE06-D3(BJ)": 1.07}, "dipole_e_Å": -0.44}, {"state": "the path's end", "is": "a minimum", "energy_eV": -3.03, "lengths_Å": {"I77–C73": 4.15, "Si49–I77": 2.47, "Ge52–C73": 2.02}, "bonded_neighbours_Å": {"Si49": "Si42 2.37, Ge41 2.41, Ge52 2.45, I77 2.47", "Ge52": "C73 2.02, Ge44 2.45, Ge45 2.46, Si49 2.45", "C73": "F76 1.35, F75 1.35, F74 1.36, Ge52 2.02", "I77": "Si49 2.47"}, "hirshfeld_charges_e": {"Si49": 0.05, "Ge52": 0.07, "C73": 0.18, "I77": -0.03}, "gap_eV": {"r²SCAN+rVV10": 0.69, "HSE06-D3(BJ)": 1.07}, "dipole_e_Å": -0.43}]}, "structures": {"about": "Positions in Å of the reacting groups and the atoms that hold them, with the vacuum along +z. The minima and saddles are r²SCAN+rVV10's. The slab is periodic in its plane, so two bonded atoms may be printed a cell apart.", "the path's start": "Ge41 4.11 3.99 13.98; Si42 7.05 6.91 13.85; Ge44 6.98 1.56 14.05; Ge45 9.59 4.20 13.89; Si49 6.13 4.97 14.83; Ge52 7.90 3.33 15.60; C73 6.37 5.24 18.77; F74 7.64 5.50 18.53; F75 6.01 5.81 19.92; F76 6.17 3.94 18.85; I77 5.11 6.09 17.16", "the saddle": "Ge41 4.10 3.99 13.99; Si42 7.04 6.94 13.87; Ge44 6.93 1.49 14.01; Ge45 9.62 4.22 13.88; Si49 5.98 5.14 14.96; Ge52 7.76 3.42 15.34; C73 7.64 4.38 18.44; F74 8.85 4.76 18.04; F75 7.40 4.95 19.62; F76 7.57 3.07 18.61; I77 5.52 5.74 17.33", "the path's end": "Ge41 4.14 3.99 14.00; Si42 7.04 6.90 13.88; Ge44 6.87 1.44 13.95; Ge45 9.66 4.26 13.83; Si49 5.98 5.14 15.05; Ge52 7.73 3.42 15.09; C73 8.35 2.88 16.94; F74 9.30 1.92 16.86; F75 8.88 3.91 17.63; F76 7.34 2.38 17.68; I77 5.43 5.80 17.36"}, "notes_on_the_results": {"doubts": ["The single point of the saddle, whose energy is the one used, lies 0.24 eV below the run that made its structure, so the two are probably in different electronic states."]}, "run_times": ["search for the step's paths with the learned potential PET-MAD and D3(BJ) (77 atoms): 1,624 s on 16 vCPUs (AMD EPYC).", "starts for a second search with the learned potential PET-MAD and D3(BJ) (77 atoms): 251 s on 8 vCPUs (AMD EPYC).", "searches for saddles and their ends with a learned potential, and not DFT (77 atoms): 123 s on one shared H100.", "single points on a second search's paths with the learned potential PET-MAD and D3(BJ) (77 atoms): 46 s on 4 vCPUs (AMD EPYC).", "r²SCAN+rVV10 relaxation in VASP, with the learned potential PET-MAD choosing the steps, 8 runs (72 to 77 atoms): 373 to 1,567 s each on 32 vCPUs (AMD EPYC, Intel Xeon).", "r²SCAN+rVV10 single point in VASP, after a rough start in RPBE, 12 runs (72 to 77 atoms): 1,002 to 2,142 s each on 32 vCPUs (AMD EPYC, Intel Xeon).", "r²SCAN+rVV10 relaxation of a molecule in VASP, with the learned potential PET-MAD choosing the steps (5 atoms): 181 s on 8 vCPUs (AMD EPYC).", "r²SCAN+rVV10 single point of a molecule in VASP, after a rough start in RPBE (5 atoms): 87 s on 8 vCPUs (Intel Xeon).", "r²SCAN+rVV10 search for saddles and their ends in VASP, with the learned potential PET-MAD choosing the steps, 2 runs (77 atoms): 29,524 to 86,484 s each on 32 vCPUs (Intel Xeon).", "search for the lowest product with the learned potential PET-MAD and D3(BJ) (77 atoms): 191 s on 16 vCPUs (Intel Xeon).", "first guesses at the step's saddles with the learned potential PET-MAD and D3(BJ) (77 atoms): 221 s on 16 vCPUs (AMD EPYC).", "relaxations with a learned potential, and not DFT (77 atoms): 33 s on one shared H100.", "checks of the proposed structures with the learned potential PET-MAD and D3(BJ) (77 atoms): 18 s on 8 vCPUs (AMD EPYC).", "rev-vdW-DF2 single point of a molecule in VASP, after a rough start in RPBE (5 atoms): 42 s on 8 vCPUs (AMD EPYC).", "RPBE single point of a molecule in VASP, after a rough start in RPBE (5 atoms): 22 s on 8 vCPUs (AMD EPYC).", "HSE06-D3(BJ) single point of a molecule in VASP, after a rough start in RPBE (5 atoms): 36 s on 8 vCPUs (AMD EPYC).", "rev-vdW-DF2 single point in VASP, after a rough start in RPBE, 4 runs (72 to 77 atoms): 686 to 1,426 s each on 16 vCPUs (AMD EPYC, Intel Xeon).", "RPBE single point in VASP, after a rough start in RPBE, 4 runs (72 to 77 atoms): 359 to 1,008 s each on 16 vCPUs (AMD EPYC).", "HSE06-D3(BJ) single point in VASP, after a rough start in RPBE, 5 runs (72 to 77 atoms): 1,071 to 1,979 s each on 32 vCPUs (AMD EPYC, Intel Xeon).", "rev-vdW-DF2 single point in VASP, after a rough start in RPBE (77 atoms): 341 s on 32 vCPUs (AMD EPYC).", "RPBE single point in VASP, after a rough start in RPBE (77 atoms): 399 s on 32 vCPUs (AMD EPYC).", "r²SCAN+rVV10 force constants by finite differences in VASP, 5 runs (72 to 77 atoms): 3,233 to 7,406 s each on 32 vCPUs (AMD EPYC, Intel Xeon).", "r²SCAN+rVV10 force constants by finite differences in VASP (5 atoms): 777 s on 8 vCPUs (AMD EPYC)."]}